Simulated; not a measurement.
{"formula": "K4ThPu3Se8", "space_group": "R-3m", "property": "orbital make-up of the electronic states", "method": {"name": "r²SCAN+rVV10, with Löwdin's projections of the states", "program": "our DFT code", "known_error": "In our tests on 61 crystals, our DFT code and VASP agreed within 0.05 eV on a centre and 1 point on a share nine times in ten, but another choice of orbitals often changes a share by 10 to 60% of itself, and typically moves a centre by 0.1 eV, or by 0.3 for an early metal's d and 0.7 for a metal's p."}, "notes": ["Our DFT code projects the states on free atoms' orbitals, made orthogonal by Löwdin's method, and our own script averages over energy, so counts and shares are approximate.", "A shell's centre is the mean energy of the middle 80% of its filled states, over all its element's atoms, and its marks are the means around their 10% and 90% points. Its count includes its share of the bonds, so a formally empty shell has one too.", "Energies are from the Fermi level, and states are counted down to −12 eV, or −17 for K 3p, Th 6d, Pu 6d and Se 4p. A shell may have gaps between its marks, so its centre is a mean and needn't be a level. Weight in a distant band can pull a mark far out, and the centre too.", "In reality the 5f states of Pu are much changed by spin–orbit coupling and by correlation, which are left out, so their figures are only a rough guide.", "Densities of states are of both spins, and are converged to about 5%, except beside narrow peaks and in dips. Those at the Fermi level are averaged over about 0.1 eV, so beside a steep edge they take in its tail.", "The empty d shell of K isn't projected on, though those of Ca, Sr and Ba are. So the other atoms' figures take in part of that weight, and can read up to about a fifth higher than they would beside one of those three.", "The rest of the states lies in shells that aren't named, such as most elements' outer s, or in no orbital, as between the atoms. Most metals' empty p shells aren't projected on, so their neighbours' counts and shares take in part of that weight.", "The d shells of Th and Pu are wide enough to take in part of the neighbours' states, so their weight in the filled states and at the Fermi level can be too high.", "The f shell of Th is empty in the free atom, so its count is mixed in from other states, and its weight in the filled states and at the Fermi level depends much on the projection.", "These states are calculated without spin–orbit coupling, which would split Se 4p, Th 5f and Th 6d.", "The remaining notes are on the crystal's structure and ground state.", "A partly filled 5f shell has several states in r²SCAN, and a calculation can end in one that is up to 0.1 eV per atom above the lowest, with another gap and another ranking of the magnetic orders. In our tests, r²SCAN's volumes for metals with moments on plutonium ran from 6% too small to 10% too large.", "The ground state's moments on plutonium are the spins alone, without the orbital moments that spin–orbit coupling brings. The real moments on plutonium, and their order, may be quite different, and in many such metals they vanish.", "r²SCAN+rVV10 can give a metal moments that are too large, or that the real one lacks, and can choose the wrong order."], "caution": "The crystal's structure or ground state is in some doubt; see the notes after the results.", "values": {"filled_shells": {"K 3p": {"electrons_per_atom": 6.0, "centre_eV": -15.13, "lower_mark_eV": -15.4, "upper_mark_eV": -14.9}, "Th 6d": {"electrons_per_atom": 2.3, "centre_eV": null, "lower_mark_eV": null, "upper_mark_eV": -3.0}, "Th 5f": {"electrons_per_atom": 0.6, "centre_eV": -3.09, "lower_mark_eV": -3.9, "upper_mark_eV": -1.9}, "Pu 6d": {"electrons_per_atom": 1.9, "centre_eV": null, "lower_mark_eV": null, "upper_mark_eV": -3.0}, "Pu 5f": {"electrons_per_atom": 5.5, "centre_eV": -0.99, "lower_mark_eV": -2.1, "upper_mark_eV": -0.5}, "Se 4p": {"electrons_per_atom": 4.7, "centre_eV": -3.53, "lower_mark_eV": -4.6, "upper_mark_eV": -2.7}}, "states_at_the_fermi_level_per_eV_per_atom": 0.59, "mean_states_per_eV_per_atom_in_ranges_from_the_fermi_level": {"−1.5 to 0 eV": 0.65, "−0.3 to 0 eV": 0.22, "0 to 0.3 eV": 0.48, "0 to 1.5 eV": 0.66}, "shares_at_the_fermi_level_percent": {"Pu 5f": 89, "Pu 6d": 5, "Se 4p": 2, "Th 5f": 1, "Th 6d": 1, "the rest": 2}, "states_at_the_fermi_level_per_eV_per_atom_of_its_element": {"Th 6d": 0.11, "Th 5f": 0.11, "Pu 6d": 0.16, "Pu 5f": 2.8, "Se 4p": 0.024}}, "structure": {"cell": {"a": 8.641, "c": 22.58}, "sites": [["K", "3a", 0, 0, 0], ["K", "9e", 0.5, 0, 0], ["Th", "3b", 0, 0, 0.5], ["Pu", "9d", 0.5, 0, 0.5], ["Se", "6c", 0, 0, 0.2372], ["Se", "18h", 0.1638, 0.8362, 0.5707]], "relaxed_in": "r²SCAN+rVV10", "starting_structure": "a calculated one from the Alexandria database"}, "ground_state": {"method": "r²SCAN+rVV10", "program": "our DFT code", "energy_above_hull_meV_per_atom": 0, "magnetic_order": "ferromagnetic", "kind_of_order_is_decided_in_this_method": false}, "notes_on_the_results": {"notes": ["Part of Th 6d lies far down, among the s bands, which pull its lower mark down to −12.7 eV, and can pull its centre too, which comes out at −4.89 eV, so neither is given as a value.", "Part of Pu 6d lies far down, among the s bands, which pull its lower mark down to −13.5 eV, and can pull its centre too, which comes out at −5.27 eV, so neither is given as a value.", "Within 1.5 eV of the Fermi level the density of states, per eV and atom and averaged over about 0.1 eV, is highest (1.96) at the upper end of that range. Unaveraged, it is under 0.002, as in a gap or a very light band, from about −0.52 to −0.07 eV.", "The remaining notes are on the crystal's structure and ground state.", "The magnetic order is undecided, since the lowest states are too close to rank with confidence.", "The ground state's Fermi level lies less than 0.1 eV above a gap of about 0.5 eV, with 1 electron between them for every 16 atoms. DFT can miss strong correlation in the 5f bands of plutonium, so the real states at the Fermi level may be quite different."]}, "run_times": {"this_property": ["Our DFT code, r²SCAN+rVV10 single point with density of states (16 atoms, 5×5×5 k-mesh, 10×10×10 k-mesh for the density of states, spin-polarised): 2.8 min on 16 vCPUs (Intel Xeon)."]}}